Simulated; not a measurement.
{"formula": "CaLaFeSbO6", "space_group": "P1", "property": "a calculation that gave no result", "of": {"calculation": "a slab", "settings": {"faces": 3, "most_electrons": 3000, "hybrid_electrons": 1650, "states": true, "thickness": 12, "hybrid": true}, "face": "(0 1 0)", "cut": "2 of 2"}, "method": {"name": "a slab, for the crystal as relaxed in r²SCAN+U (U = 2.5 eV on Fe)", "program": "dft"}, "notes": ["Those differ slightly, which adds to the error of any difference between the runs, and can by itself fail a check.", "The remaining notes are on the crystal's structure and ground state.", "In our tests on oxides, the gap in r²SCAN with a U missed measured ones by 0.5 eV on average, and was about as often too wide as too narrow.", "r²SCAN+U can choose the wrong magnetic order, or give one to a crystal that really has none."], "structure": {"cell": {"a": 5.555, "b": 5.691, "c": 8.011, "alpha": 90.35, "beta": 90.38, "gamma": 91.66}, "sites": [["Ca", "1a", 0, 0, 0], ["Ca", "1a", 0.4909, 0.3951, 0.4963], ["La", "1a", 0.0164, 0.903, 0.4952], ["La", "1a", 0.5282, 0.4922, 0.9955], ["Fe", "1a", 0.0116, 0.4474, 0.2477], ["Fe", "1a", 0.5119, 0.9473, 0.7467], ["Sb", "1a", 0.0128, 0.4461, 0.7458], ["Sb", "1a", 0.5088, 0.9494, 0.245], ["O", "1a", 0.1054, 0.411, 0.9843], ["O", "1a", 0.208, 0.1707, 0.6902], ["O", "1a", 0.2272, 0.1438, 0.2922], ["O", "1a", 0.305, 0.6474, 0.6974], ["O", "1a", 0.3141, 0.6569, 0.2977], ["O", "1a", 0.4106, 0.9192, 0.0079], ["O", "1a", 0.5991, 0.9827, 0.4839], ["O", "1a", 0.7108, 0.2373, 0.1976], ["O", "1a", 0.7257, 0.2396, 0.7941], ["O", "1a", 0.7947, 0.7578, 0.1978], ["O", "1a", 0.8252, 0.7278, 0.8039], ["O", "1a", 0.908, 0.4774, 0.5096]], "relaxed_in": "r²SCAN+U (U = 2.5 eV on Fe)", "starting_structure": "a calculated one from the Materials Project"}, "ground_state": {"method": "r²SCAN+U", "program": "dft", "energy_above_hull_meV_per_atom": 21, "magnetic_order": "antiferromagnetic"}, "notes_on_the_results": {"notes": ["The slab of (0 1 0) gave no values. A run needed more time or memory than it was given."]}, "run_times": {"this_calculation": ["The learned potential PET-OMat, first guess at the structure, which DFT may not use (40 atoms): 16 s on 4 vCPUs (AMD EPYC).", "The learned potential PET-OMat, screening and relaxations of candidate slabs, 5 runs: from 92 s (at most 96 atoms, 1 face) to 6.5 min (at most 96 atoms, 8 faces) on 16 vCPUs, summing to 19 min.", "r²SCAN+U single point, 22 runs (spin-polarised): from 25 s (40 atoms, 3×3×3 k-mesh) to 33 min (200 atoms, 6 k-points, cell with vacuum) on 16 vCPUs, summing to 2.6 h.", "r²SCAN+U single point, 5 runs (spin-polarised, cell with vacuum): from 15 min (120 atoms, 6 k-points) to 3.4 h (200 atoms, 28 k-points) on 32 vCPUs, summing to 6.7 h.", "r²SCAN+U relaxation in a fixed cell, 9 runs (spin-polarised): from 92 s (40 atoms, 30 k-points, 5 steps) to 27 min (120 atoms, 3 k-points, cell with vacuum, 21 steps) on 16 vCPUs, summing to 80 min.", "r²SCAN+U relaxation in a fixed cell, 2 runs (200 atoms, 6 k-points, spin-polarised, cell with vacuum): 16 min (9 steps) and 22 min (11 steps) on 32 vCPUs (AMD EPYC).", "r²SCAN+U single point with band energies (200 atoms, 8 k-points, bands at 17 k-points, spin-polarised, cell with vacuum): 35 min on 32 vCPUs (Intel Xeon).", "r²SCAN+U single point with band energies, 4 runs (spin-polarised): from 20 s (40 atoms, 16 k-points, bands at 1 k-point) to 71 min (200 atoms, 8 k-points, bands at 17 k-points, cell with vacuum) on 16 vCPUs, summing to 88 min.", "HSE06 single point with band energies (40 atoms, 16 k-points, bands at 1 k-point, spin-polarised): 2.9 min on 32 vCPUs (AMD EPYC).", "PBEsol+U single point, 2 runs (40 atoms, 8 k-points, spin-polarised): 16 to 50 s each on 4 vCPUs.", "PBEsol+U search for the lowest filling of the orbitals (40 atoms, 8 k-points, spin-polarised, light settings): 4.3 min on 4 vCPUs (Intel Xeon Platinum 8175M).", "HSE06 single point with band energies (40 atoms, 16 k-points, bands at 1 k-point, spin-polarised): 13 min on 32 vCPUs (AMD EPYC).", "HSE06 single point, with its SCF unconverged, 4 runs (120 atoms, 3 k-points, spin-polarised, cell with vacuum): 46 to 70 min each on 32 vCPUs (Intel Xeon), summing to 3.9 h.", "r²SCAN+U single point, 2 runs (6 k-points, spin-polarised, cell with vacuum): 39 min (120 atoms) and 2.0 h (200 atoms) on 32 vCPUs (Intel Xeon).", "r²SCAN+U relaxation in a fixed cell, with its SCF unconverged (80 atoms, 4 k-points, spin-polarised, cell with vacuum): 11 min on 16 vCPUs (AMD EPYC).", "r²SCAN+U relaxation in a fixed cell (80 atoms, 4 k-points, spin-polarised, cell with vacuum, 6 steps): 72 min on 32 vCPUs (Intel Xeon).", "r²SCAN+U single point, with its SCF unconverged, 5 runs (120 atoms, spin-polarised, cell with vacuum): from 25 min (6 k-points) to 6.8 h (35 k-points) on 32 vCPUs, summing to 12 h.", "r²SCAN+U single point, out of memory, 2 runs (120 atoms, spin-polarised, cell with vacuum): 7 s (6 k-points) and 58 s (35 k-points) on 32 vCPUs.", "HSE06 single point (80 atoms, 4 k-points, spin-polarised, cell with vacuum): 5.2 h on 32 vCPUs (Intel Xeon).", "Together these used 1157 vCPU-hours."]}}